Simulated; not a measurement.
{"material": "amorphous SiO₂/largely crystalline HfO₂ with an oxide layer of 50% Be and 50% La, at 3.6×10¹⁴ cations/cm²", "family": "thinner and thicker dipole layers between amorphous silica and largely crystalline hafnia", "design": {"dopant": "La", "codopant": "Be", "share": 50, "cations": 4}, "added_cations_1e14_per_cm2": {"Be": 1.81, "La": 1.81}, "method": "Learned potentials made this structure. NEP89 quenched the two films, and PET-MAD relaxed them, and then, with every mass set to 25 u, melted the middle of the stack at 5000 K, held it at 3200 K for 4.5 ps, cooled it to 1400 K in 9 ps and then to 100 K, and relaxed it. r²SCAN at 500 eV (PAW, Γ point, dipole correction) then relaxed it for up to 12 steps, towards 0.12 eV/Å. Atoms tagged 0 stayed where the potentials put them, and those tagged 2 moved as one body. The undoped stacks' and crystalline oxides' values were calculated beforehand in the DFT code, with the same PAW files. A threshold shift is the vacuum step of a blank, which is the same stack with a layer of HfO₂, less this stack's. The blank's layer has as many cations as this one. What HSE06 adds to the blank is taken from a blank with eight. No cell was tested for whether bonds still join the silica to the hafnia.", "check_against_measurements": "At this dose the method failed its check. With La, Al and Y, mean shifts from the blank were 0.165 V off, where predicting no shift gives 0.166, though the three came out in the measured order. From the stack with no layer, which wasn't the check's zero, they were 0.05 V off. The measured values were interpolated or scaled from other doses, and the other elements and quantities are unchecked at this one. No measured shift was compared for Be. Measured with La alone, in other stacks: −55 mV for each 10¹⁴/cm² (Suarez-Segovia et al., IEEE Electron Device Letters), and −0.35 V from a cap of unknown dose (Sato et al., VLSI Symposium 2008).", "limits": "There is no silicon channel, gate metal or fixed charge, and the layer was put at the interface by hand. The potentials have no explicit long-range electrostatics. PET-MAD's energies favour large dipoles more than r²SCAN's do, so it probably exaggerates differences between layers. The slab's free faces can set its gap. The melt's height is fixed by an assumed volume for each oxide, which the added thickness mostly repeats.", "note": "This is one small glass. Its step scatters from glass to glass by 0.6 to 1.2 V, depending on the layer, so only the mean of many is a prediction. A state's shares are as the DFT code divides it among the atoms, and another division would give other shares.", "zero_of_the_shifts": "The blank only adds HfO₂ to HfO₂, which should shift nothing, yet its vacuum step lies 0.21 ± 0.05 V from that of the stack with no layer, for an unknown cause. So the zero of these shifts is unsure by about that much, and those from the blank were mostly more negative than the measured ones.", "threshold_shift_of_all_cells_V": {"mean": -0.301, "standard_error": 0.077, "cells": 127, "mean_from_the_stack_with_no_layer": -0.089}, "r2SCAN": {"vacuum_step_hafnia_less_silica_eV": -0.217, "slab_gap_eV": 4.005, "highest_filled_state_shares": {"Si": 0.0, "O": 0.95, "Hf": 0.05, "La": 0.0, "Be": 0.0}, "lowest_empty_state_shares": {"Si": 0.04, "O": 0.43, "Hf": 0.19, "La": 0.33, "Be": 0.01}, "threshold_shift_V": -0.385, "largest_force_left_eV_per_angstrom": 0.111, "dopants": {"Be": {"effective_coordination_number": 3.35, "oxygen_bond_angstrom": 1.596, "share_of_its_oxygens_on_Si": 0.67, "share_of_its_oxygens_on_Hf": 0.67}, "La": {"effective_coordination_number": 5.06, "oxygen_bond_angstrom": 2.436, "share_of_its_oxygens_on_Si": 0.0, "share_of_its_oxygens_on_Hf": 1.0}}, "Si_O_Si_bridges": 39, "oxygens_on_one_Si": 18, "O_O_bonds": 0}, "structure_from_the_learned_potentials": {"cell_angstrom": [10.5, 10.5, 28.0], "elements": "Si Si O O O O O Si O O Si O O O Si O O O Si O O Si Si O O O O Si O O O O Si O Si O Si O Si O O O O O Si O Si Si Si O O Si Si O O O O O O Si O O O O O Si O Si Si O Si O O O O Hf O Hf Hf Hf O O O O O O Hf Hf Hf O O O Hf Hf Hf O O O O O Hf O O O O Hf Hf O O Hf O Hf O O O Hf Hf O O O Hf Hf O O Hf O Hf Hf O Hf O Hf O O O O O O O O O O O O O La La O O O Be O Be", "tags": "000111010100000011001001000110110001111011011111100000000101101100010110222122122112112112122112112122221111222212121212121111222122111111112222111111111", "positions_angstrom": [[7.484, 8.54, 6.452], [7.099, 0.85, 6.44], [1.597, 6.34, 6.109], [3.355, 1.566, 13.114], [5.372, 5.844, 12.071], [5.816, 0.735, 12.551], [4.735, 9.194, 9.118], [1.504, 7.807, 11.345], [6.748, 2.186, 5.574], [8.639, 10.187, 11.843], [2.865, 2.581, 6.577], [6.34, 3.605, 7.684], [8.898, 7.745, 6.498], [1.711, 3.65, 6.14], [1.023, 4.974, 6.751], [5.766, 0.5, 7.34], [9.709, 3.612, 14.607], [7.691, 5.349, 16.305], [5.43, 6.338, 6.215], [4.28, 2.982, 5.936], [5.395, 3.19, 12.047], [6.027, 9.98, 8.59], [9.657, 0.68, 8.27], [7.963, 2.764, 10.35], [5.428, 6.012, 7.83], [2.886, 7.628, 8.066], [1.308, 4.886, 8.353], [8.396, 3.522, 13.676], [1.206, 6.334, 10.689], [9.919, 5.189, 6.559], [6.71, 0.21, 9.825], [8.229, 4.814, 12.677], [6.574, 5.019, 8.467], [10.076, 2.051, 9.065], [5.82, 3.424, 6.143], [1.972, 2.702, 10.678], [4.581, 1.707, 12.14], [10.222, 3.146, 11.548], [2.632, 8.494, 14.112], [6.456, 7.503, 5.786], [4.208, 1.574, 10.512], [9.696, 4.739, 9.745], [7.07, 8.876, 8.0], [1.997, 7.619, 12.879], [5.2, 4.527, 11.139], [6.486, 4.986, 10.11], [6.46, 4.372, 15.737], [1.209, 2.869, 12.093], [9.224, 9.12, 10.743], [3.097, 2.569, 8.176], [2.08, 8.963, 5.98], [1.762, 10.338, 6.81], [2.645, 7.499, 6.462], [8.332, 1.097, 7.46], [2.472, 10.2, 8.254], [7.482, 9.965, 5.64], [10.321, 6.966, 8.51], [2.605, 8.61, 10.472], [4.007, 6.961, 5.772], [0.433, 5.743, 9.408], [0.819, 1.629, 13.151], [2.395, 1.121, 6.056], [9.454, 9.97, 9.36], [4.013, 4.198, 10.088], [0.201, 0.15, 7.14], [9.241, 6.435, 7.388], [7.943, 5.784, 8.08], [9.492, 3.164, 10.112], [3.154, 8.936, 8.988], [8.298, 7.773, 10.736], [3.31, 2.732, 9.773], [5.884, 4.93, 5.488], [5.538, 4.301, 20.496], [5.54, 7.802, 20.489], [8.065, 0.808, 20.69], [0.299, 9.266, 15.538], [8.062, 7.806, 20.687], [4.281, 0.801, 22.073], [5.867, 1.024, 18.134], [9.531, 4.304, 22.085], [2.811, 7.798, 20.68], [1.711, 6.034, 18.84], [9.456, 3.062, 17.957], [0.291, 0.814, 20.492], [1.281, 4.601, 16.472], [6.268, 8.049, 16.053], [4.283, 4.299, 22.079], [2.162, 0.97, 17.6], [7.383, 1.155, 11.372], [5.571, 2.553, 22.453], [7.163, 2.388, 18.959], [0.287, 4.302, 20.502], [9.531, 7.805, 22.074], [0.57, 4.365, 18.313], [1.132, 3.461, 14.936], [3.132, 2.547, 22.508], [6.184, 3.515, 17.062], [4.216, 8.451, 13.973], [0.323, 9.556, 22.436], [8.078, 8.331, 17.899], [1.7, 9.552, 20.969], [0.289, 7.8, 20.492], [2.815, 0.805, 20.683], [3.132, 9.549, 22.494], [4.145, 7.577, 17.699], [5.515, 7.098, 14.551], [2.208, 7.748, 17.909], [7.023, 7.525, 13.355], [8.382, 6.06, 22.507], [9.535, 0.806, 22.077], [5.542, 0.812, 20.494], [1.696, 2.552, 20.982], [1.988, 1.758, 15.563], [5.571, 9.553, 22.441], [1.774, 3.989, 13.116], [6.947, 6.054, 20.978], [7.748, 4.274, 18.236], [8.063, 4.305, 20.699], [4.095, 0.952, 17.375], [3.133, 6.054, 22.505], [6.041, 7.822, 18.226], [6.95, 9.556, 20.977], [0.365, 0.155, 16.964], [5.237, 5.257, 15.176], [7.382, 6.366, 11.819], [1.602, 2.514, 18.717], [4.28, 7.799, 22.068], [1.695, 6.049, 20.981], [8.384, 9.555, 22.505], [8.976, 7.043, 16.899], [0.322, 6.056, 22.453], [6.947, 2.556, 20.984], [9.443, 5.564, 18.241], [7.045, 3.436, 14.562], [2.097, 9.623, 18.667], [9.612, 0.143, 14.554], [1.866, 9.937, 14.137], [9.14, 8.195, 15.185], [6.311, 9.723, 18.874], [7.25, 0.614, 16.759], [8.384, 2.554, 22.512], [5.571, 6.053, 22.445], [0.323, 2.551, 22.456], [2.812, 4.301, 20.696], [8.476, 1.987, 13.058], [7.466, 9.9, 14.777], [9.142, 0.816, 18.36], [0.16, 8.682, 11.346], [2.112, 8.01, 15.589], [0.263, 7.914, 17.171], [9.812, 1.15, 13.447], [6.804, 6.024, 18.838], [2.175, 1.003, 13.999]]}, "structure_after_r2SCAN": {"cell_angstrom": [10.5, 10.5, 28.0], "elements": "Si Si O O O O O Si O O Si O O O Si O O O Si O O Si Si O O O O Si O O O O Si O Si O Si O Si O O O O O Si O Si Si Si O O Si Si O O O O O O Si O O O O O Si O Si Si O Si O O O O Hf O Hf Hf Hf O O O O O O Hf Hf Hf O O O Hf Hf Hf O O O O O Hf O O O O Hf Hf O O Hf O Hf O O O Hf Hf O O O Hf Hf O O Hf O Hf Hf O Hf O Hf O O O O O O O O O O O O O La La O O O Be O Be", "tags": "000111010100000011001001000110110001111011011111100000000101101100010110222122122112112112122112112122221111222212121212121111222122111111112222111111111", "positions_angstrom": [[7.484, 8.54, 6.452], [7.099, 0.85, 6.44], [1.597, 6.34, 6.109], [3.354, 1.628, 13.089], [5.321, 5.914, 12.021], [5.826, 0.786, 12.534], [4.735, 9.194, 9.118], [1.477, 7.814, 11.326], [6.748, 2.186, 5.574], [8.6, 10.209, 11.798], [2.865, 2.581, 6.577], [6.34, 3.605, 7.684], [8.898, 7.745, 6.498], [1.711, 3.65, 6.14], [1.023, 4.974, 6.751], [5.766, 0.5, 7.34], [9.698, 3.683, 14.506], [7.617, 5.444, 16.092], [5.43, 6.338, 6.215], [4.28, 2.982, 5.936], [5.381, 3.246, 12.031], [6.027, 9.98, 8.59], [9.657, 0.68, 8.27], [7.932, 2.795, 10.273], [5.428, 6.012, 7.83], [2.886, 7.628, 8.066], [1.308, 4.886, 8.353], [8.378, 3.601, 13.589], [1.186, 6.334, 10.687], [9.919, 5.189, 6.559], [6.708, 0.218, 9.811], [8.228, 4.89, 12.586], [6.574, 5.019, 8.467], [10.076, 2.051, 9.065], [5.82, 3.424, 6.143], [1.946, 2.672, 10.616], [4.587, 1.76, 12.133], [10.206, 3.211, 11.485], [2.612, 8.598, 14.021], [6.456, 7.503, 5.786], [4.231, 1.611, 10.501], [9.67, 4.756, 9.683], [7.07, 8.876, 8.0], [1.952, 7.644, 12.861], [5.154, 4.576, 11.128], [6.452, 4.997, 10.098], [6.378, 4.46, 15.564], [1.192, 2.931, 12.014], [9.206, 9.14, 10.72], [3.097, 2.569, 8.176], [2.08, 8.963, 5.98], [1.762, 10.338, 6.81], [2.645, 7.499, 6.462], [8.332, 1.097, 7.46], [2.472, 10.2, 8.254], [7.482, 9.965, 5.64], [10.321, 6.966, 8.51], [2.591, 8.608, 10.461], [4.007, 6.961, 5.772], [0.426, 5.744, 9.402], [0.8, 1.715, 13.086], [2.395, 1.121, 6.056], [9.453, 9.966, 9.332], [3.971, 4.228, 10.079], [0.201, 0.15, 7.14], [9.241, 6.435, 7.388], [7.943, 5.784, 8.08], [9.464, 3.189, 10.063], [3.154, 8.936, 8.988], [8.29, 7.798, 10.649], [3.309, 2.745, 9.765], [5.884, 4.93, 5.488], [5.467, 4.466, 20.282], [5.469, 7.966, 20.276], [7.994, 0.973, 20.477], [0.268, 9.359, 15.409], [7.991, 7.971, 20.474], [4.21, 0.966, 21.86], [5.794, 1.198, 17.93], [9.46, 4.468, 21.872], [2.74, 7.963, 20.467], [1.657, 6.16, 18.644], [9.391, 3.206, 17.738], [0.22, 0.979, 20.278], [1.263, 4.753, 16.291], [6.2, 8.093, 15.853], [4.212, 4.464, 21.865], [2.105, 1.088, 17.488], [7.374, 1.201, 11.334], [5.5, 2.718, 22.24], [7.11, 2.535, 18.753], [0.216, 4.466, 20.289], [9.46, 7.969, 21.86], [0.511, 4.511, 18.121], [1.135, 3.568, 14.81], [3.061, 2.712, 22.294], [6.074, 3.635, 16.897], [4.187, 8.582, 13.804], [0.252, 9.721, 22.223], [8.035, 8.527, 17.62], [1.628, 9.717, 20.755], [0.218, 7.965, 20.278], [2.744, 0.969, 20.469], [3.061, 9.714, 22.281], [4.102, 7.707, 17.538], [5.433, 7.16, 14.352], [2.168, 7.879, 17.761], [6.981, 7.604, 13.218], [8.31, 6.224, 22.293], [9.464, 0.97, 21.863], [5.471, 0.976, 20.28], [1.624, 2.716, 20.768], [1.939, 1.858, 15.45], [5.5, 9.717, 22.227], [1.782, 4.081, 12.98], [6.876, 6.219, 20.765], [7.686, 4.416, 18.044], [7.992, 4.47, 20.486], [4.022, 1.078, 17.193], [3.062, 6.219, 22.291], [5.989, 7.991, 18.035], [6.879, 9.721, 20.764], [0.329, 0.254, 16.834], [5.155, 5.323, 14.974], [7.356, 6.417, 11.73], [1.541, 2.679, 18.526], [4.209, 7.964, 21.855], [1.624, 6.214, 20.768], [8.313, 9.72, 22.292], [8.908, 7.163, 16.696], [0.25, 6.221, 22.239], [6.876, 2.72, 20.77], [9.379, 5.696, 18.033], [7.0, 3.5, 14.423], [2.059, 9.753, 18.506], [9.567, 0.258, 14.491], [1.827, 10.024, 14.006], [9.149, 8.255, 14.96], [6.272, 9.894, 18.661], [7.149, 0.758, 16.54], [8.312, 2.719, 22.299], [5.5, 6.218, 22.232], [0.252, 2.716, 22.242], [2.74, 4.465, 20.482], [8.472, 2.068, 12.961], [7.415, 9.95, 14.639], [9.052, 0.957, 18.14], [0.14, 8.696, 11.314], [2.135, 8.141, 15.51], [0.211, 8.005, 16.997], [9.797, 1.278, 13.422], [6.768, 6.199, 18.61], [2.142, 1.093, 13.94]]}, "run_times": ["melt and quench of 2 cells with the learned potential PET-MAD, 64 runs (153 atoms): 1,815 to 4,744 s each on 4 vCPUs (AMD EPYC, Intel Xeon).", "r²SCAN relaxation, 127 runs (153 atoms): 96 to 649 s each on 16 vCPUs (AMD EPYC, Intel Xeon).", "HSE06 single point, 4 runs (153 atoms): 370 to 755 s each on 16 vCPUs (AMD EPYC, Intel Xeon)."]}